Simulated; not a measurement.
{"formula": "MgNiRhSb", "space_group": "F-43m", "property": "optical response and colour of a metal", "method": {"name": "r²SCAN", "program": "dft", "known_error": "In our tests on 21 metals, its reflectance near 633 nm missed the measured one by 4 percentage points in the median, but by 19 to 28 in copper, TiN and AuAl₂, and in an earlier test by 38 in VN."}, "notes": ["The spectrum is that of independent particles, without local fields or spin–orbit coupling. The free electrons' damping isn't calculated, but taken as 0.1 eV. The transitions between bands are smeared by 0.1 eV, and their lifetimes, which would smooth peaks and dips, are left out.", "A reflectance is a flat surface's at normal incidence, and the colour is that of its mirror reflection in daylight. They and ε are means over polarisations. The film is free-standing and has that mean ε, and the sunlight is AM1.5G. The sphere is far smaller than the wavelength, and a value for a range is a mean over photon energy.", "The lowest plasmon is taken as the first energy at which ε₁ rises through zero with an ε₂ under 2, or under 5 if that zero is sharp. The strongest peak of energy loss can lie far higher. Over 8 eV ε₁ often grazes zero, so the plasmon can be many eV wide, and another zero could have counted. Its energy hasn't been tested against measurement."], "structure": {"cell": {"a": 6.226}, "sites": [["Mg", "4a", 0, 0, 0], ["Ni", "4c", 0.25, 0.25, 0.25], ["Rh", "4d", 0.75, 0.75, 0.75], ["Sb", "4b", 0.5, 0.5, 0.5]], "relaxed_in": "r²SCAN", "starting_structure": "a calculated one from the Open Quantum Materials Database"}, "values": {"unscreened_plasma_energy_of_free_electrons_eV": 5.71, "lowest_plasmon_eV": 18.03, "interband_onset_eV": null, "reflectance_percent": {"450 nm": 51, "550 nm": 42, "633 nm": 38, "650 nm": 38}, "permittivity_at_633_nm": {"ε1": 5.3, "ε2": 11}, "interband_ε2": {"0.5 eV": 16, "0.75 eV": 6.5, "1 eV": 7.4, "1.25 eV": 6.6, "1.5 eV": 7.2, "2 eV": 11, "3 eV": 11, "5 eV": 6.2}, "colour_CIELAB": {"L*": 71, "a*": -2, "b*": -8, "C*": 9}, "sunlight_absorbed_by_an_opaque_piece_percent": 46, "daylight_through_a_10_nm_film_percent": 31, "absorption_of_a_small_sphere_in_water_um2_per_um3": {"400 to 700 nm": 16, "700 to 1350 nm": 11}, "mean_interband_ε2_from_800_to_2500_nm": 7.6}, "ground_state": {"method": "r²SCAN", "program": "dft", "energy_above_hull_meV_per_atom": 143, "magnetic_order": "none"}, "notes_on_the_results": {"notes": ["The mean ε₁ first rises through zero at 1.51 eV, but with an ε₂ of 8.2 that is too damped to count as a plasmon. The lowest zero that is sharp, or has little loss, is the plasmon at 18.03 eV.", "Up to 8 eV, the mean ε₂ of the transitions between bands has local peaks of 17 at 2.6 eV, 9.9 at 3.8 eV, 9.2 at 5.4 eV and 15 at 6.8 eV. It is already over 1 at 0.3 eV, the lowest energy that is looked at, so no onset is given. A clear window, in which it stays under 1 just above the plasmon, is looked for only where the plasmon lies under 5 eV.", "Between 0.5 and 5 eV, a small sphere of it in water absorbs with its most prominent peak at 4.20 eV, where its cross-section for each volume is 49 μm² per μm³ and ε is 0.59 + 6.8i. The sphere's plasmon needs ε₁ near −3.5 and a small ε₂."]}, "run_times": {"this_property": ["r²SCAN single point with independent-particle optics (4 atoms, 1,024 k-points, 61 bands, k·p interpolation between the k-points): 35 s on 4 vCPUs (Intel Xeon)."]}}